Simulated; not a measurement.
{"formula": "CoPt2", "space_group": "P-3m1", "property": "magnetic ground state among collinear orders", "method": {"name": "r²SCAN", "program": "dft", "known_error": "On metals of V to Ni other than oxides and halides in our tests, it told rightly whether a magnet has a net moment or is an antiferromagnet in 82 of 96, made strong magnets' net moments 14% too large on average, and gave moments to 13 of 22 that have no magnetic order. Its competing phases and elements may have used any of our builds. Put on one zero, their energies agreed within 0.13 meV per atom in nine of ten, but about one magnetic run in fifty ended in another state."}, "notes": ["The moments are spins alone, and a site's is that within a sphere whose radius is about 0.4 of its atom's shortest bond.", "The values with spin–orbit coupling rest on a further run, with no atom moved and the spins started along c. All the others leave it out.", "r²SCAN puts the magnetic metals Cr, Fe and Co too low in energy beside many of their compounds, so one that has been made can seem unstable, most of all where that element is among its competing phases.", "Plain r²SCAN's moments in the antiferromagnetic metals that we tested were about right where the measured ones are large, but 1 to 2 μB too high where those are about 2 μB or less. Plain r²SCAN also gives moments, small or large, to many metals that have no magnetic order."], "caution": "Some of these results are doubtful; see the notes after them.", "structure": {"cell": {"a": 2.715, "c": 6.654}, "sites": [["Co", "1a", 0, 0, 0], ["Pt", "2d", "1/3", "2/3", 0.3143]], "relaxed_in": "r²SCAN", "starting_structure": "a calculated one from the Alexandria database"}, "values": {"magnetic_order": "antiferromagnetic", "kind_of_order_is_decided_in_this_method": true, "net_moment_μB_per_formula_unit": 0.0, "site_moments_μB": {"Co": [2.19, -2.19], "Pt": [0.22, -0.22]}, "with_spin_orbit": {"sizes_of_spin_moments_μB": {"Co": 2.16, "Pt": 0.21}}, "without_it_on_the_same_k_points": {"sizes_of_spin_moments_μB": {"Co": 2.18, "Pt": 0.23}}, "list_of_orders": [{"order": "the ground state's order (spins opposed in none of the Co–Co pairs at 2.71 Å and all at 6.66 Å)", "energy_meV_per_magnetic_atom": -18.0}, {"order": "spins opposed in none of the Co–Co pairs at 2.71 Å and half at 6.66 Å", "energy_meV_per_magnetic_atom": -12.7}, {"order": "parallel spins", "energy_meV_per_magnetic_atom": 0}, {"order": "spins opposed in 1/3 of the Co–Co pairs at 2.71 Å and none at 6.66 Å", "energy_meV_per_magnetic_atom": 98}]}, "ground_state": {"method": "r²SCAN", "program": "dft", "energy_above_hull_meV_per_atom": 40}, "notes_on_the_results": {"notes": ["By their coarse meshes of k-points, the list's energies can be several meV off.", "The crystal lies 40 meV per atom above another structure of this formula, one from Alexandria in space group I4/mmm.", "Spins are parallel out to 5.43 Å, and opposed in all of the Co–Co pairs at 6.65 Å and in half at 7.18 Å. The spins form alternating (001) layers, 6.7 Å apart.", "This is the lowest state found from ten collinear starts. The list's distances and energies, per Co, are from rougher runs with fewer k-points, on the structure relaxed from parallel spins. With the two compared states relaxed and with the full k-points, this state lies 21 meV per Co below parallel spins. The list leaves out further states, from +127 up."]}}